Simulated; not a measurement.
{"defect": "a vacancy of O", "passivant": "Cl", "place": "0.7 Å into the amorphous InGaZnO₄ from interface 2, amorphous InGaZnO₄ over amorphous Al₂O₃", "stack": "amorphous Al₂O₃ on amorphous InGaZnO₄", "series": ["the passivants of one O vacancy (at O135, a vacancy of O) in a stack of amorphous Al₂O₃ on amorphous InGaZnO₄, by the passivant"], "model": "The clean cell has 270 atoms and is 11.0 × 11.0 Å in the plane. It repeats 14 Å of amorphous InGaZnO₄ and 11 Å of amorphous Al₂O₃, with no vacuum. The periodic stack has 14 Å of amorphous InGaZnO₄ and 11 Å of amorphous Al₂O₃, with two abrupt interfaces and no hydrogen. Both glasses were melted and quenched together, with walls to keep their cations from mixing, on the learned potential NEP89, and then annealed on the learned potential PET-MAD, while a restraint kept the layers from polarising along the normal. This one was chosen from 8 that r²SCAN relaxed, by their energies, gaps, built-in fields and odd coordinations. r²SCAN aged it by keeping whichever of 630 local disturbances lowered it, and relaxed its atoms and its period at a fixed area. The disorder of so small a cell leaves a built-in field of about 0.4 V/nm in the amorphous InGaZnO₄, in r²SCAN. It is one model of many possible local structures.", "method": "Plane-wave PAW DFT in our DFT code, with waves that fade out about a cutoff of 510 eV and end at 561, the one k-point (¼, ¼, ¼) and 0.01 eV of Gaussian smearing. The meta-GGA r²SCAN and the screened hybrid HSE06 each relaxed all the atoms, at a fixed lattice. The learned potential PET-MAD, which knows no charge, relaxed 50 starts of the bare defect and 46 with the passivant, and proposed their forms. Rough neutral single points, and then the relaxed states' orbitals, suggested which charges could be stable with the Fermi level between about -0.1 and 4.2 eV on HSE06's scale below. No charge past ±4 was tried, nor past ±2 in a cell that differs from the clean one only by an O atom or an added H. r²SCAN relaxed the likeliest forms, and any that were built by rule, with the charge +2, +1 or 0 when bare and +1 or 0 with the passivant. In each charge that the bare defect or the passivated one held, it also relaxed any new form among the lowest two that another learned potential found from those forms and 32 or more distortions. For the bare and the passivated defect that search had two rounds, whose starts and forms are counted together, repeats included. The second had more and other distortions, and handed up to twice as many forms to r²SCAN. In the end, in the model of the images, one Gaussian and its dipole were replaced, unless that gave a lower energy, by three Gaussian charges of either sign, at the defect's centre and 4 Å above and below it, which add up to its own and are fitted to the far atoms' potential. The forms were then ranked again. HSE06 relaxed the lowest of them, and further starts. Each charge's lowest state was then solved again with a free spin and a search for lower electronic states. A charge counts only if it stays at the defect, and its periodic images are removed by this study's own solution of Komsa and Pasquarello's model for layered dielectrics. The single points are only of the charges that HSE06 holds. So small a cell can't show a shallow level. A layer's band edges are calculated apart, in the same functional on a k-mesh, and lined up by the potential at its inner atoms. They are the bulk material's, and lack a thin layer's confinement, though a monolayer's are those of the lone sheet. A crystal's have r²SCAN's shift from spin–orbit coupling, which nothing else has, and a glass's lie in the tails of its bands. No energy has vibrations or temperature.", "known_errors": "Against 10 measured activation energies of H₂'s reaction with dangling bonds and of the H's loss, with zero-point terms, HSE06 was 0.35 eV off on average (16% of their size). That missed our marks, but beat predicting no change between like cases. The others' mean misses were: HISS 0.36 eV (17%), r²SCAN 0.39 eV (18%). At the Si and Ge of a channel, its barriers counted from H₂ in the gas were on average 0.33 eV too low (21%), and its energies to free an H atom 0.48 eV too high (18%). Some of the measured barriers count from H₂ dissolved in the oxide, which could move that first error by 0.1 eV (6%) either way. Those are all in Si, SiGe, SiC or SiO₂, and no other material's, passivant's or step's energy was checked. r²SCAN's anharmonic X–H stretches were on average 2.6% from 12 measured ones, some of them on free surfaces. That failed our check, as it did no better between like cases than predicting no change. Against 10 measured levels of dangling bonds at Si and SiC under SiO₂, HSE06 was 0.58 eV off on average (28% of the gap). That failed our check, as it did no better between like cases than predicting no change. On Si its +1/0 levels were on average 0.31 eV too low (28%), and its 0/−1 levels 0.13 eV too high (12%). On SiC those of a C adatom over a second-layer C, which may not be the measured centre, were 2.01 eV too high (62%). Against 46 measured levels of main-group defects in bulk crystals, placed in the middle of such stacks' channels, HSE06 gave a value for 43, and was 0.13 eV off on average (7% of the gap). That missed our marks, but beat predicting no change between like cases. Against 24 measured levels of transition metals placed likewise, HSE06 was 0.18 eV off on average (13% of the gap). That passed our check. Against 9 measured levels in insulators, which are less surely assigned, HSE06 gave a value for 7, and was 0.54 eV off on average (8% of the insulator's calculated gap), mostly too low. That missed our marks, but beat predicting no change between like cases. Against 36 measured valence offsets at insulators, HSE06 was 0.73 eV off on average (36% of their size), mostly too low. That missed our marks, but beat predicting no change between like cases. HSE06's isotropic hyperfine couplings were a median of 22% from 9 measured ones. That missed our marks, but beat predicting no change between like cases. This stack's HSE06 barrier for holes from amorphous InGaZnO₄ into amorphous Al₂O₃, as a mean over its interfaces, is 1.21 eV (127%) under one laboratory's measurement, and has the opposite sign, so which side's band edge is the higher is probably wrong here. A 4×4 k-mesh moved r²SCAN's formation energies of seven defects by up to 0.03 eV (about 1%) in a stack on Si that is 12 Å wide, and a Si vacancy's by 0.18 eV (about 5%) in one of 11 Å. The search for forms had one round unless the method says two, and it can miss a lower one, above all in a glass. After one round, a harder search put some charge over 0.1 eV lower in r²SCAN in 18 of 70 random defects, by 0.55 eV on average (19% of those formation energies) and up to 1.3. After two, a third round did so in 8 of 50 others, by 0.47 eV on average (23% of those formation energies) and up to 1.0. A state with fewer than two unpaired electrons had our DFT code's light search for lower electronic states, and its standard one lowered none of 180 such states. In 139 defects, VASP's r²SCAN levels on the same structures differed by 0.02 eV on average (0.8% of the first layer's HSE06 gap). In 73 cases drawn at random, a wider search from another seed found a passivated form over 0.1 eV lower in r²SCAN for 21, by up to 3.44 eV (74% of its binding energy). In 69 cases, VASP's r²SCAN binding energy on the same structures differed by 0.03 eV on average (0.5%).", "notes": ["In HSE06 the valence band of amorphous Al₂O₃ reaches into the gap of amorphous InGaZnO₄, to 0.12 eV, so a level or a Fermi level under that lies in that band.", "Bare: No vacancy was annealed. An ionic glass can close up around an ionised one, so charge +2 may reach lower forms, which would raise its levels. In two bulk cells of amorphous IGZO, anneals gained 0.5 to 0.9 eV, though much of that may have been the glass's own ageing.", "Bare: A level within about 1 eV of an edge of amorphous InGaZnO₄ may be that of a carrier which the glass traps by itself, beside the defect.", "Bare: At a level outside the gap of amorphous InGaZnO₄, one of the two charges would in time give its carrier to those bands. It stays at the defect here, since this thin cell's gap is wider or its own atoms hold it.", "With the passivant: Other charges were tried only in r²SCAN, which gave none that HSE06 took up. This cell can't show a shallow level."], "conventions": "Edges, levels and orbitals count from each functional's own valence edge of amorphous InGaZnO₄, where that layer comes nearest to the bare defect. A built-in field makes that edge vary with depth, which moves any energy that changes the charge. A binding energy is what it takes to remove the passivant, and a reaction energy is negative where passivation gives energy off. An energy at an edge or at mid-gap has the Fermi level there in amorphous InGaZnO₄, and each defect in its lowest held charge. Atoms keep their numbers in the clean stack, added ones follow those, and z runs across the layers. Each near atom is at its periodic image nearest the defect, so a bond may cross the cell's edge. An IAO charge is an atom's charge in our DFT code's intrinsic atomic orbitals.", "band_edges_eV": {"HSE06": {"amorphous InGaZnO₄": {"valence": 0.0, "conduction": 2.62}, "amorphous Al₂O₃": {"valence": 0.12, "conduction": 5.56}}, "HISS": {"amorphous InGaZnO₄": {"valence": 0.0, "conduction": 3.55}, "amorphous Al₂O₃": {"valence": 0.06, "conduction": 6.56}}, "TASK": {"amorphous InGaZnO₄": {"valence": 0.0, "conduction": 2.47}, "amorphous Al₂O₃": {"valence": 0.02, "conduction": 6.14}}, "r²SCAN": {"amorphous InGaZnO₄": {"valence": 0.0, "conduction": 1.51}, "amorphous Al₂O₃": {"valence": 0.09, "conduction": 4.47}}}, "binding_energy_eV": {"against a free Cl atom": {"with both in charge +1": {"HSE06": 4.85, "HISS": 5.03, "r²SCAN": 5.11}, "at the valence edge": {"HSE06": 0.89, "HISS": 0.39, "r²SCAN": 2.14}, "at mid-gap": {"HSE06": 2.2, "HISS": 2.17, "r²SCAN": 2.9}, "at the conduction edge": {"HSE06": 3.51, "HISS": 3.76, "r²SCAN": 3.65}}}, "reaction_energy_at_mid-gap_eV": {"exchanging atoms with Cl₂ molecules": {"HSE06": -0.9, "HISS": -0.96, "r²SCAN": -1.6}, "from HCl, giving off 1/2 H₂": {"HSE06": 0.08, "HISS": 0.06, "r²SCAN": -0.63}}, "effect on the gap of amorphous InGaZnO₄": {"bare, it has the charge +2 across the gap, as a fixed charge or an ionised donor; with the passivant, it has the charge +1 across the gap, as a fixed charge or an ionised donor": ["HSE06", "r²SCAN"], "bare, it has a deep level in the gap; with the passivant, it has the charge +1 across the gap, as a fixed charge or an ionised donor": ["HISS"]}, "lowest_held_charges_as_the_Fermi_level_rises_through_that_gap": {"bare": {"HSE06": ["+2"], "HISS": ["+2", "0"], "TASK": ["+2", "0"], "r²SCAN": ["+2"]}, "passivated": {"HSE06": ["+1"], "HISS": ["+1"], "r²SCAN": ["+1"]}}, "charge_transition_levels_eV": {"bare": {"+2/+1, which are never the lowest together in HSE06": {"HSE06": 3.96, "HISS": 4.63, "TASK": 3.14, "r²SCAN": 2.97}, "+2/0": {"HSE06": 2.85, "HISS": 3.46, "TASK": 2.05, "r²SCAN": 1.94}, "+1/0, which are never the lowest together in HSE06": {"HSE06": 1.74, "HISS": 2.29, "TASK": 0.96, "r²SCAN": 0.9}}, "passivated": "No deep level was found."}, "agreement_of_the_functionals": {"spread_of_the_binding_energy_at_mid-gap": "0.73 eV, or 33% of HSE06's binding energy", "all_give_the_reaction_with_the_elements_one_sign": true, "all_give_one_effect_on_the_gap": false}, "bare_at_mid-gap_in_HSE06": [{"charge": "+2", "net_spin_moment_mu_B": 0, "atoms": [{"atom": "Al181", "bonds_angstrom": {"O194": 1.729, "O114": 1.736, "O208": 1.744, "O73": 1.85}, "bond_angles_degrees": [85.5, 87.1, 103.1, 108.4, 136.6, 142.8], "iao_charge": 1.33, "iao_charge_in_the_clean_stack": 1.31}, {"atom": "Ga5", "bonds_angstrom": {"O257": 1.83, "O121": 1.868, "O96": 1.88, "O89": 1.9}, "bond_angles_degrees": [81.0, 106.0, 108.9, 111.0, 120.8, 123.3], "iao_charge": 1.09, "iao_charge_in_the_clean_stack": 1.09}, {"atom": "In32", "bonds_angstrom": {"O80": 2.076, "O257": 2.113, "O256": 2.123, "O209": 2.146, "O109": 2.238}, "iao_charge": 1.23, "iao_charge_in_the_clean_stack": 1.24}, {"atom": "In22", "bonds_angstrom": {"O203": 2.061, "O231": 2.065, "O131": 2.115, "O64": 2.153, "O77": 2.259}, "iao_charge": 1.25, "iao_charge_in_the_clean_stack": 1.23}, {"atom": "O65", "bonds_angstrom": {"Ga19": 1.808, "Zn46": 1.875, "In35": 2.196}, "bond_angles_degrees": [109.2, 122.8, 126.5], "iao_charge": -1.0, "iao_charge_in_the_clean_stack": -0.95}, {"atom": "In37", "bonds_angstrom": {"O203": 2.066, "O261": 2.104, "O242": 2.121, "O68": 2.204, "O218": 2.432}, "iao_charge": 1.2, "iao_charge_in_the_clean_stack": 1.18}, {"atom": "O100", "bonds_angstrom": {"Ga15": 1.809, "Zn57": 2.037, "Zn45": 2.039}, "bond_angles_degrees": [99.0, 100.7, 140.5], "iao_charge": -1.06, "iao_charge_in_the_clean_stack": -1.0}, {"atom": "In39", "bonds_angstrom": {"O102": 2.064, "O70": 2.1, "O218": 2.105, "O261": 2.211, "O117": 2.224}, "iao_charge": 1.24, "iao_charge_in_the_clean_stack": 1.25}], "distances_across_the_defect_angstrom": {"Ga5–In32": 3.46, "Al181–In32": 3.91, "Al181–Ga5": 4.0}, "new_bonds_angstrom": {"In21–O72": 2.37, "In37–O218": 2.43, "In39–O117": 2.22, "O73–Al181": 1.85, "O86–Al185": 2.05, "Al187–O249": 2.13}, "broken_bonds_angstrom": {"In22–O65": 3.17, "In37–O100": 2.92, "In39–O72": 3.25, "Zn46–O92": 3.0}, "largest_move_of_a_host_atom_angstrom": {"within 5 Å": 0.95, "beyond": 0.69}, "included_correction_for_periodic_images_eV": 0.51}], "passivated_in_HSE06": [{"charge": "+1", "net_spin_moment_mu_B": 0, "atoms": [{"atom": "Cl271", "bonds_angstrom": {"Al181": 2.192, "In32": 2.818}, "bond_angles_degrees": [100.1], "iao_charge": -0.17}], "new_bonds_angstrom": {"In32–Cl271": 2.82, "O73–Al181": 2.1, "O86–Al185": 2.18, "Al181–Cl271": 2.19, "Al187–O249": 2.09}, "largest_move_of_a_host_atom_angstrom": {"within 5 Å": 0.72, "beyond": 0.23}, "included_correction_for_periodic_images_eV": 0.09, "near_atoms_angstrom": {"Cl271": [0.0, 0.0, 0.0], "Al181": [0.41, 0.72, -2.03], "Ga5": [-0.55, -2.61, -0.03], "O256": [-2.05, -0.01, 1.9], "O121": [0.09, -2.23, 1.7], "In32": [-2.82, -0.1, -0.07], "O114": [1.49, 1.99, -1.35], "O73": [-0.91, -0.74, -2.74], "In34": [-0.29, -0.36, 3.11], "O194": [1.52, -0.46, -2.72], "O257": [-2.33, -2.15, -0.11], "O208": [-0.82, 1.77, -2.71], "Zn48": [2.21, -1.85, 1.75], "In28": [3.13, 1.42, -0.25], "O89": [0.46, -2.99, -1.65], "Al160": [0.43, -1.82, -3.02], "Zn46": [0.63, 3.5, -0.55]}}], "higher_forms_with_the_passivant": {"charge +1": {"r²SCAN": [{"eV_higher": 0.48, "net_spin_moment_mu_B": 0, "new_bonds_angstrom": {"In32–Cl271": 2.68, "In39–O117": 2.32, "Al162–O239": 2.11, "Al181–O267": 2.03, "Al181–Cl271": 2.39, "Al190–O211": 1.94}, "broken_bonds_angstrom": {"In39–O72": 3.12, "Al145–O211": 2.65, "Al152–O267": 3.01}}]}}, "charges_tried_and_not_held_with_the_passivant": {"r²SCAN": {"0": "an electron lay in the stack's own empty states, wholly or in part"}}, "run_times": ["r²SCAN relaxation in our DFT code, 28 runs (269 to 270 atoms): 71 to 403 s each on 16 vCPUs (AMD EPYC, Intel Xeon).", "search of the defect's forms with the learned potential PET-MAD, 4 runs (269 to 270 atoms): 163 to 467 s each on 16 vCPUs (AMD EPYC, Intel Xeon).", "r²SCAN single point with a search for lower states in our DFT code, 5 runs (269 to 270 atoms): 125 to 483 s each on 16 vCPUs (AMD EPYC, Intel Xeon).", "r²SCAN rough single points on the proposed forms in our DFT code, 9 runs (269 to 270 atoms): 23 to 176 s each on 16 vCPUs (AMD EPYC, Intel Xeon).", "relaxations with a learned potential, and not DFT, 8 runs (269 to 270 atoms): 9 to 20 s each on one shared H100.", "HSE06 relaxation in our DFT code, 2 runs (270 atoms): 18 to 19 s each on one H200.", "HSE06 single point with a search for lower states in our DFT code, 5 runs (269 to 270 atoms): 34 to 66 s each on one H200.", "HSE06 relaxation in our DFT code, 3 runs (269 atoms): 346 to 413 s each on 16 vCPUs (AMD EPYC).", "HSE06 relaxation in our DFT code (269 atoms): 465 s on 32 vCPUs (AMD EPYC).", "HISS single point with a search for lower states in our DFT code, 4 runs (269 to 270 atoms): 52 to 74 s each on one H200.", "HISS single point with a search for lower states in our DFT code (270 atoms): 63 s on one H100.", "TASK single point with a search for lower states in our DFT code, 4 runs (269 to 270 atoms): 129 to 169 s each on 16 vCPUs (AMD EPYC)."]}